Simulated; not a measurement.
{"formula": "Cs3Sb2I9", "space_group": "P-3m1", "property": "relaxed structure and ground state", "method": {"name": "BEEF-vdW", "program": "VASP 6.6.1", "in_general": "The crystal is relaxed with density functional theory in VASP, a plane-wave PAW code, using BEEF-vdW, a nonlocal van der Waals functional that was trained on molecules, solids and surfaces, with spin. DFT starts from a learned potential's guess (PET-MAD or PET-OMat) where that lies near the starting structure, and from the starting structure too where the guess goes far. A few collinear magnetic orders are tried wherever a moment survives, and the relaxation keeps the starting symmetry unless such an order lowers it. All this is at 0 K, for perfectly ordered crystals, without zero-point energy, spin–orbit coupling or a Hubbard U. VASP gives the energies, forces and stresses, and our own optimiser moves the atoms and the cell, with the stress corrected for the finite cutoff.", "caveats": ["Spin–orbit coupling, which is left out, may narrow this gap. In our tests on 207 iodides, pooled over methods from PBE and r²SCAN to hybrids and G₀W₀, it took 0.2 eV off the gap in the median, and up to 0.5."]}, "values": {"volume_Å3_per_atom": 51.23, "density_g_per_cm3": 4.13, "formation_energy_eV_per_atom": -0.954, "band_gap_eV": 1.67, "least_direct_gap_eV": 1.67, "magnetic_order": "none"}, "structure": {"cell": {"a": 8.765, "c": 10.781}, "sites": [["Cs", "1a", 0, 0, 0], ["Cs", "2d", "1/3", "2/3", 0.3222], ["Sb", "2d", "1/3", "2/3", 0.8129], ["I", "3e", 0.5, 0, 0], ["I", "6i", 0.1708, 0.8292, 0.6665]], "relaxed_in": "BEEF-vdW", "starting_structure": "a measured one from the Crystallography Open Database", "before_relaxation": {"space_group": "P-3m1", "cell": {"a": 8.435, "c": 10.39}, "sites": [["Cs", "1a", 0, 0, 0], ["Cs", "2d", "1/3", "2/3", 0.3257], ["Sb", "2d", "1/3", "2/3", 0.8096], ["I", "3e", 0.5, 0, 0], ["I", "6i", 0.1677, 0.8323, 0.6608]]}}, "measured": ["Measured at an unlisted temperature: a = 8.435 Å and c = 10.390 Å (Zhurnal Strukturnoi Khimii 40, 705, 1999; COD 1520793). The relaxed volume is 12.0% larger. In the measured cell, the relaxed fractional coordinates put every atom within 0.08 Å of its measured place."], "notes_on_the_results": {"notes": ["Relaxed Cs₃Sb₂I₉: space group P-3m1, 14 atoms in the primitive cell, 51.23 Å³ per atom, 4.13 g/cm³", "Neighbours: Cs1 has 12 I (6 at 4.38 and 6 at 4.43 Å) [CsI₁₂ cuboctahedron]. Cs2 has 12 I (3 at 4.30, 6 at 4.38 and 3 at 4.46 Å) [CsI₁₂ cuboctahedron]. Sb has 6 I (3 at 2.93 and 3 at 3.24 Å). I1 has 2 Sb at 3.24 Å (180° apart) and 4 Cs (2 at 4.30 and 2 at 4.38 Å). I2 has 1 Sb at 2.93 Å and 4 Cs (2 at 4.38, 1 at 4.43 and 1 at 4.46 Å).", "Formation energy: −0.954 eV per atom, from bcc Cs (space group Im-3m), rhombohedral Sb (space group R-3m) and solid I₂ (space group Cmce).", "Magnetism: no moments survive from a start with parallel spins.", "Band gap (BEEF-vdW): 1.67 eV, direct, at Γ. The valence bands are as high at a point near k = (0.13, 0, 0), to within 0.01 eV. Spin–orbit coupling, which is left out, may narrow this gap. In our tests on 207 iodides, pooled over methods from PBE and r²SCAN to hybrids and G₀W₀, it took 0.2 eV off the gap in the median, and up to 0.5. Here k is in the reciprocal axes of the conventional cell."]}, "run_times": {"this_calculation": ["VASP, BEEF-vdW single point (14 atoms, 9 k-points, spin-polarised, light settings): 57 s on 16 vCPUs (Intel Xeon).", "The learned potential PET-OMat, finite-difference Hessian to precondition DFT's relaxation, 2 runs (14 atoms): 8 to 9 s each on 4 vCPUs (AMD EPYC).", "VASP, BEEF-vdW relaxation, 2 runs (14 atoms): 6.5 min (36 k-points, 3 steps) and 9.0 min (9 k-points, 5 steps) on 16 vCPUs (AMD EPYC).", "VASP, BEEF-vdW single point with band energies (14 atoms, 18 k-points, bands at 58 k-points): 8.1 min on 16 vCPUs (AMD EPYC).", "Together these used 6.6 vCPU-hours."]}}